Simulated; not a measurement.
{"formula": "La2Pd4Ga3Sb", "space_group": "P-4m2", "property": "Mössbauer parameters", "of": {"nucleus": "121Sb"}, "method": {"name": "r²SCAN", "program": "dft", "known_error": "In our tests its isomer shifts missed 16 measured ones by 0.5 mm/s on average, and its quadrupole couplings missed 83 measured ones of various elements, three of them Sb's, by 10% in the median."}, "notes": ["The parameters are for atoms at rest. Velocities are for the γ ray of 37.13 keV. The coupling is eQVzz, for the ground level's tabulated quadrupole moment Q of −543 mb (Stone, IAEA, INDC(NDS)-0833, 2021).", "The isomer shift is against InSb, from the density at the nucleus by a straight line that is fitted to the measured shifts of 16 sites. In our tests that line put InSb itself at +0.47 mm/s, and not at zero. How well it ranks similar crystals hasn't been tested.", "Spin–orbit coupling is left out, which can move the gradients at and beside Sb. In our tests it moved some heavy elements' by next to nothing, and Bi's in Bi₂Se₃ by over half."], "values": {"sites": {"Sb": {"isomer_shift_mm_per_s": 1.1, "quadrupole_coupling_mm_per_s": 6.72, "Vzz_1e21_V_per_m2": -15.3, "asymmetry": 0, "Vzz_axis": "along c"}}}, "structure": {"cell": {"a": 4.517, "c": 10.028}, "sites": [["La", "2g", 0, 0.5, 0.2439], ["Pd", "1a", 0, 0, 0], ["Pd", "1b", 0.5, 0.5, 0], ["Pd", "2g", 0, 0.5, 0.6369], ["Ga", "1c", 0.5, 0.5, 0.5], ["Ga", "2g", 0, 0.5, 0.8849], ["Sb", "1d", 0, 0, 0.5]], "relaxed_in": "r²SCAN", "starting_structure": "a calculated one from the Alexandria database"}, "ground_state": {"method": "r²SCAN", "program": "dft", "energy_above_hull_meV_per_atom": 83, "magnetic_order": "none"}, "notes_on_the_results": {"notes": ["By Löwdin's projections, Sb's valence shell holds 1.49 s and 3.40 p electrons, of which the p orbital along the axis of Vzz holds 1.24 electrons, and the two across it 1.08 each on average. These counts move charge from anions to cations, so they compare only between sites with like neighbours, and to about 0.03 electron. In our tests an imbalance of under 0.2 electron followed the gradient poorly. In a few test crystals an s electron was worth about −19 mm/s of shift, and a p electron +1."]}, "run_times": {"this_property": ["r²SCAN single point with electric field gradients, 2 runs (10 atoms): 17 s (968 k-points) and 30 s (1,960 k-points) on 16 vCPUs (AMD EPYC).", "r²SCAN single point (10 atoms, 432 k-points): 45 s on 4 vCPUs (AMD EPYC).", "Together these used 16 vCPU-minutes."]}}